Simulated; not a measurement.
{"material": "amorphous Sb₁₀Se₉₀", "nominal_atomic_percent": {"Sb": 10.0, "Se": 90.0}, "how_its_cells_were_made": "A learned potential (a NEP) cooled 6 melts of about 100 atoms (starting temperature 1200 K) at 0.7 K/ps, under 0.3 GPa, and another, PET-MAD, annealed them. VASP, in r²SCAN+rVV10 without spin, then relaxed each glass's atoms and volume at 0 K. The melts were cooled under a load, which was chosen to bring six trial glasses near their measured densities. So fast a quench leaves more disorder than a real glass has, and the composition may really crystallise or unmix.", "cells": 6, "density": {"method": "The volume that VASP's r²SCAN+rVV10 gave after the learned potential's quench.", "known_error": "It was about 4% under the measured density in 32 chalcogenide glasses and films.", "g_per_cm3": 4.44}, "thermal_conductivity": {"method": "Calculated by the harmonic theory of Allen and Feldman, in r²SCAN+rVV10 without spin, by our plane-wave PAW DFT code. That relaxed each cell's atoms again at its volume, to 0.003 eV/Å, and found its force constants by perturbation theory, at 300 eV and Γ. They were interpolated to 4×4×4 wavevectors, with the long-ranged forces of the Born charges. Those forces are left out in cells 3, 5 and 6, where the filled and empty levels at that k-point, which may be a defect's, lie within 0.5 eV, and the levels there are smeared by 0.05 eV. A mode's diffusivity sums its couplings to the others by the heat flux, and we gave that sum's delta function a Gaussian's standard deviation of 0.32 to 0.34 meV, which is four spacings of the lower half of the modes. The modes have Bose–Einstein statistics, and the structure is frozen at every temperature. Anharmonicity, the long free paths of sound waves, any electrons' heat and a film's interfaces are left out.", "known_error": "It usually reads low, and it failed its check on changes. For about 35 chalcogenide glasses and films at room temperature, it gave a median of about 0.75 of the measured value, and 0.6 to 1.15 for eight in ten. Most bulk selenides read about 0.7, as did Ge₂Sb₂Te₅, the best-measured film, while one laboratory's films and two Te-rich glasses mostly read high. It followed the changes among bulk Ge–Ga–Se glasses, but among like tellurides it did worse than assuming none. Other temperatures are unchecked, and many such glasses soften or crystallise below 600 K.", "numerical_tests": "In tests on about ten chalcogenide cells, another k-point moved the value at 300 K by up to 4%, and the recommended 500 eV by about 1% at most. Leaving out the Born charges' forces lowered it by 2 to 6%. VASP's force constants, with our own sum, gave 7% more in one cell. Twice the atoms moved GeSe₂'s by −1 ± 3%.", "cautions": ["Some of these results are doubtful; see the notes after them."], "at_300_k_w_per_m_k": 0.131, "its_standard_error_over_the_cells": 0.003, "by_cell_at_300_k_w_per_m_k": {"1": 0.119, "2": 0.129, "3": 0.129, "4": 0.141, "5": 0.131, "6": 0.138}, "thermal_diffusivity_at_300_k_mm2_per_s": 0.103, "by_temperature_w_per_m_k": {"100 K": 0.122, "150 K": 0.127, "200 K": 0.129, "250 K": 0.13, "300 K": 0.131, "400 K": 0.132, "500 K": 0.132, "600 K": 0.132}, "notes_on_the_results": {"cautions": ["In cell 5, some interpolated modes away from Γ are imaginary, and are left out."]}}, "minimum_thermal_conductivity": {"method": "Cahill and Pohl's formula, for comparison, with the speeds of sound from Voigt's averages of VASP's r²SCAN+rVV10 elastic constants. For those a learned potential proposed how the ions follow a strain.", "known_error": "It reads high. For about 35 chalcogenides, the value at 300 K was a median 1.3 times the measured one, and 1.1 to 2.1 for eight in ten. Such cells' Young's moduli average about 14% under the measured ones, so the speeds are probably a little low.", "longitudinal_and_transverse_speeds_km_per_s": [2.0, 1.07], "at_300_k_w_per_m_k": 0.23, "at_high_temperature_w_per_m_k": 0.23}, "thermodynamics": {"method": "Our harmonic sums over the same r²SCAN+rVV10 modes of our DFT code, at constant volume.", "known_error": "They weren't checked against measurements. They leave out anharmonicity, expansion, the glass transition and the configurational entropy.", "heat_capacity_j_per_g_k": {"100 K": 0.222, "150 K": 0.257, "200 K": 0.274, "250 K": 0.282, "300 K": 0.287, "400 K": 0.292, "500 K": 0.295, "600 K": 0.296}, "vibrational_entropy_at_300_k_j_per_k_and_mole_of_atoms": 45.3, "zero_point_energy_mev_per_atom": 23.3}, "vibrations": {"method": "Our sums over the same harmonic r²SCAN+rVV10 modes and Allen–Feldman diffusivities of our DFT code, with the cells pooled. A participation ratio is 1 where all atoms share a mode's energy equally.", "known_error": "They weren't checked against measurements. In four cells of various glasses, VASP's wavenumbers agreed within about 5 cm⁻¹ (root mean square). So small a cell describes the lowest band poorly, and overstates a localised mode's participation ratio.", "columns": ["per cent of the modes", "their mean diffusivity in mm²/s", "per cent of the conductivity at 300 K", "their mean participation ratio at Γ", "per cent of the infrared intensity at Γ, by the Born charges of cells 1, 2 and 4"], "by_wavenumber_per_cm": {"0 to 20": [4.2, 0.35, 14.8, 0.45, 0.5], "20 to 40": [12.1, 0.24, 29.4, 0.5, 2.9], "40 to 60": [12.9, 0.168, 22.0, 0.5, 4.3], "60 to 80": [10.9, 0.123, 13.6, 0.43, 5.9], "80 to 100": [9.7, 0.089, 8.6, 0.38, 6.9], "100 to 120": [8.4, 0.063, 5.2, 0.3, 6.7], "120 to 140": [6.2, 0.03, 1.8, 0.18, 5.1], "140 to 160": [1.8, 0.012, 0.2, 0.09, 3.3], "160 to 180": [2.2, 0.014, 0.3, 0.07, 12.3], "180 to 200": [4.2, 0.019, 0.7, 0.09, 19.1], "200 to 220": [5.9, 0.016, 0.9, 0.12, 12.5], "220 to 240": [6.3, 0.017, 1.0, 0.13, 8.6], "240 to 260": [7.8, 0.013, 0.9, 0.12, 6.9], "260 to 280": [6.5, 0.007, 0.4, 0.08, 3.3], "280 to 300": [0.8, 0.001, 0.0, 0.03, 0.7], "300 to 320": [0.1, 0.001, 0.0, 0.02, 1.0]}}, "run_times": ["r²SCAN+rVV10 relaxation, perturbation theory with a field and Allen–Feldman sums in our DFT code, 3 runs (100 atoms): 1,103 to 1,707 s each on 16 vCPUs (AMD EPYC).", "r²SCAN+rVV10 relaxation, perturbation theory and Allen–Feldman sums in our DFT code, 3 runs (100 atoms): 1,111 to 1,405 s each on 16 vCPUs (AMD EPYC)."]}